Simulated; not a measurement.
{"formula": "YIn3S6", "space_group": "P2_1/m", "property": "point defect", "of": {"defect": "In on Y's site"}, "method": {"name": "DD-RSH-CAM supercell at one k-point, with the atoms held where r²SCAN left them after a search in PBEsol, and corrected for its size", "program": "VASP 6.6.1, with our DFT code for the band gap and the permittivities, and pydefect 0.10.1 for the correction"}, "notes": ["Charges from +2 to −2 were calculated, in a supercell of 60 atoms whose images lie 10.8 Å apart. There, at one mean-value k-point, away from Γ, VASP relaxed 17 defect structures with PBEsol, and then, with r²SCAN, the best at each charge that the defect held. A relaxation stops, often at its first step in the second functional, once it is predicted to gain under 4 meV more in the first or 8 meV in the second, and that gain is counted. One that runs out of steps may have up to 50 meV left. The size correction (after Kumagai and Oba) uses a static permittivity of 17 to 22 by axis.", "An electron that might trap itself beside it wasn't sought. This In has no valence electron left to give once the defect's charge is 0, so at +2 the further holes are on the host's atoms. Only the nearest neighbours are listed, so longer bonds may be left out.", "The remaining notes are on the crystal's structure and ground state.", "The gap in r²SCAN is typically 20 to 30% too narrow, by our tests."], "caution": "Some of these results are doubtful; see the notes after them.", "values": {"host_band_gap_eV": 2.16, "stable_charges": [2, 0, -1, -2], "transition_levels": [{"charges": "+2/0", "above_valence_band_eV": 0.91, "below_conduction_band_eV": 1.25}, {"charges": "0/-1", "above_valence_band_eV": 1.57, "below_conduction_band_eV": 0.59}, {"charges": "-1/-2", "above_valence_band_eV": 1.77, "below_conduction_band_eV": 0.39}]}, "structure": {"cell": {"a": 10.85, "b": 3.852, "c": 11.221, "beta": 111.95}, "sites": [["Y", "2e", 0.2019, 0.25, 0.051], ["In", "2e", 0.334, 0.25, 0.4387], ["In", "2e", 0.5962, 0.25, 0.1692], ["In", "2e", 0.9824, 0.25, 0.7048], ["S", "2e", 0.1049, 0.25, 0.4515], ["S", "2e", 0.2396, 0.25, 0.7976], ["S", "2e", 0.5616, 0.25, 0.3961], ["S", "2e", 0.5895, 0.25, 0.9283], ["S", "2e", 0.7606, 0.25, 0.7449], ["S", "2e", 0.9631, 0.25, 0.101]], "relaxed_in": "r²SCAN", "starting_structure": "a calculated one from the Alexandria database"}, "ground_state": {"method": "r²SCAN", "program": "our DFT code", "energy_above_hull_meV_per_atom": 34, "magnetic_order": "none"}, "notes_on_the_results": {"notes": ["VASP then ran DD-RSH-CAM on six of the defect's structures and on the perfect cell, with the atoms held. Those are the states that were stable in r²SCAN or might become so, and the hybrid hasn't tested any other charge. The valence-band top is the perfect cell's highest level, moved by r²SCAN's step from its k-point to the true top, and the gap of 2.2 eV is DD-RSH-CAM's by our DFT code. DD-RSH-CAM's share of exact exchange falls from 100% at short range to 13% at long range, which is the inverse of the crystal's electronic permittivity, and is half way between at 0.4 Å.", "As the Fermi level rises through the gap, the defect's charge goes from +2 to 0, then −1, then −2. (+2/0) lies 0.91 eV above the valence-band top and 1.25 eV below the conduction-band bottom. It takes more than one electron at once (negative U), and there the charge +1 lies 0.53 eV higher. (0/−1) lies 1.57 eV above the valence-band top and 0.59 eV below the conduction-band bottom. (−1/−2) lies 1.77 eV above the valence-band top and 0.39 eV below the conduction-band bottom.", "Counting from the valence-band top, the study from r²SCAN's energies, in HSE06's gap of 2.0 eV, has (+2/0) at 0.72 eV; (0/−1) at 1.47 eV; (−1/−2) at 1.65 eV. That puts (+2/0) 1.26 eV, (0/−1) 0.51 eV and (−1/−2) 0.33 eV below HSE06's conduction-band bottom.", "At a charge of 0, it has 8 S at 2.59 to 3.15 Å, where Y had 8 S at 2.75 to 3.02 Å. At a charge of −1, with one unpaired electron and 48% of the atoms' spin on one In, it has 8 S at 2.69 to 3.22 Å, where Y had 8 S at 2.75 to 3.02 Å. At a charge of −2, it has 8 S at 2.85 to 3.42 Å, where Y had 8 S at 2.75 to 3.02 Å. At a charge of +2, it has 6 S at 2.50 to 2.80 Å, where Y had 8 S at 2.75 to 3.02 Å (of which 2 S are now 3.37 to 3.72 Å away), and lies 0.7 Å off the site, and one S atom has moved 0.9 Å towards the defect's site, and two S have formed a bond of 2.10 Å.", "The charge −1 is stable by only 0.10 eV, which is within this method's error, so it may not be stable at all."], "on_the_method": {"known_error": "This sort of defect wasn't checked systematically, but donors' levels deeper than 0.1 eV were 0.4 eV from measured ones on average, and anion vacancies' 0.2 eV."}}, "run_times": {"this_property": ["Our DFT code, r²SCAN DFPT permittivity and Born charges with their ground state (20 atoms, 40 k-points, further k-points of its own for the field's response): 29 s on 16 vCPUs (AMD EPYC).", "Our DFT code, RPA@r²SCAN dielectric matrix at one q-point with its ground state (20 atoms, 2 k-points, 1,814 empty bands, 150 eV screening cutoff): 78 s on 16 vCPUs (Intel Xeon).", "Our DFT code, DD-RSH-CAM single point (20 atoms, 30 k-points): 3.2 min on 16 vCPUs (Intel Xeon).", "Our DFT code, DD-RSH-CAM's screened stand-in single point with band energies (20 atoms, 30 k-points, bands at 3 k-points): 4.3 min on 16 vCPUs (Intel Xeon).", "Our DFT code, r²SCAN single point (20 atoms, 24 k-points): 14 s on 4 vCPUs (Intel Xeon 6975P-C).", "Our DFT code, HSE06 single point with band energies (20 atoms, 30 k-points, bands at 3 k-points): 3.9 min on 16 vCPUs (AMD EPYC).", "Our DFT code, r²SCAN single point with band energies (20 atoms, 48 k-points, bands at 4 k-points): 21 s on 4 vCPUs (Intel Xeon).", "Our DFT code, r²SCAN DFPT Γ-point phonons, permittivity and Born charges with their ground state (20 atoms, 40 k-points, further k-points of its own for the field's response): 5.2 min on 4 vCPUs (AMD EPYC).", "pydefect, finite-size charge corrections, 27 runs: 2 to 3 s each on 4 vCPUs (Intel Xeon), summing to 57 s.", "Its runs, timed or not, include those on the perfect crystal, and the semilocal search for the defect's structures."]}}